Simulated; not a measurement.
{"formula": "Ba4TiSn3Si12O36", "space_group": "P312", "property": "effective masses", "method": {"name": "r²SCAN without spin–orbit coupling or phonons, as the bare bands' conductivity masses, averaged over each edge's carriers at 300 K", "program": "The DFT code and BoltzTraP2 26.3.1"}, "notes": ["A carrier's mass is the harmonic mean over directions.", "The distance to the next band is the least at one k-point, among the states within 0.1 eV of the edge.", "A density-of-states mass gives the effective density of states at 300 K, and can lie under the conductivity mass where a band isn't parabolic.", "Values are capped at 50 mₑ. A heavier mass is only rough, and the interpolation's noise can make it far too light.", "The calculated cell is nearly 2 copies of a smaller one. That folds the bands, so the next band can be the same one, brought from another wavevector.", "The remaining notes are on the crystal's structure and ground state.", "In a wide-gap oxide of Ti, V, Nb, Ta, Mo or W, the gap in r²SCAN is typically 0 to 15% below the measured edge of absorption, by our tests."], "caution": "Some of these results are doubtful; see the notes after them.", "values": {"electron_mass_mₑ": "over 50", "electron_masses_by_direction_mₑ": {"in the ab plane": "over 50", "along c": "over 50"}, "electron_density_of_states_mass_mₑ": 19, "effective_density_of_conduction_states_at_300_K_per_cm3": 2.1e+21, "distance_to_the_next_conduction_band_eV": 0.0, "hole_mass_mₑ": 7.1, "hole_masses_by_direction_mₑ": {"in the ab plane": 7.2, "along c": 6.8}, "hole_density_of_states_mass_mₑ": 8.6, "effective_density_of_valence_states_at_300_K_per_cm3": 6.3e+20, "distance_to_the_next_valence_band_eV": 0.1}, "structure": {"cell": {"a": 6.728, "c": 19.732}, "sites": [["Ba", "1a", 0, 0, 0], ["Ba", "1b", 0, 0, 0.5], ["Ba", "2g", 0, 0, 0.2483], ["Ti", "1c", "1/3", "2/3", 0], ["Sn", "1d", "1/3", "2/3", 0.5], ["Sn", "2h", "1/3", "2/3", 0.2488], ["Si", "6l", 0.4491, 0.0478, 0.1224], ["Si", "6l", 0.4469, 0.0498, 0.6257], ["O", "6l", 0.0848, 0.4112, 0.1914], ["O", "6l", 0.0874, 0.4095, 0.5575], ["O", "6l", 0.088, 0.4088, 0.6937], ["O", "6l", 0.0986, 0.4217, 0.0558], ["O", "6l", 0.4167, 0.1389, 0.3742], ["O", "6l", 0.4156, 0.1412, 0.8788]], "relaxed_in": "r²SCAN", "starting_structure": "a calculated one from the Materials Project"}, "ground_state": {"method": "r²SCAN", "program": "dft", "energy_above_hull_meV_per_atom": 0, "magnetic_order": "none"}, "notes_on_the_results": {"notes": ["Electrons: 79 mₑ in the ab plane and over 27000 along c, with a harmonic mean of 120. Their density-of-states mass, with all bands and valleys, is 19.3 mₑ. At the edge's own wavevector, the next band lies 0.05 eV higher. Among the states within 0.1 eV of the edge, that vertical distance falls to zero.", "A check of the slopes at some points suggests that the interpolation makes the electrons about 8% too heavy."], "on_the_method": {"known_error": "We have no test on bands as narrow as its electrons' and holes', whose masses depend strongly on the functional, and whose real carriers often hop as small polarons."}}, "run_times": {"this_property": ["r²SCAN single point with band energies, 4 runs (56 atoms, 12 k-points): from 20 s (bands at 17 k-points) to 4.8 min (bands at 320 k-points) on 16 vCPUs (AMD EPYC), summing to 10 min.", "BoltzTraP2, band interpolation and Boltzmann transport (56 atoms, 12 bands, 53 irreducible k-points): 3 s on 4 vCPUs (AMD EPYC).", "Together these used 2.8 vCPU-hours."]}}